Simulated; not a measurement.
{"formula": "SrIrV2O8", "space_group": "P-3m1", "property": "lattice thermal conductivity", "of": {"temperature_K": 300}, "method": {"name": "harmonic phonons by finite displacements in r²SCAN", "program": "Our DFT code for the forces and phonopy 4.13 for the interpolation, with our own scripts for the force constants and sums", "known_error": "In our tests of r²SCAN, 11 of 136 crystals with a measured structure had an imaginary mode, and in 7 crystals whose lowest mode was at 20i to 73i cm⁻¹, VASP's lay within 9 cm⁻¹ of it."}, "notes": ["Its magnetic state has less symmetry than its space group, as has any distortion that comes with it, which can split modes, and where it makes two kinds of one named point, the softer is listed.", "The electrons are smeared by 0.15 eV, which weakens any anomaly that comes from the Fermi surface.", "The k-points can move a metal's low modes far: in our tests a denser mesh raised one by half in one metal, and made a large imaginary one real in another.", "The spectrum is that of this magnetic state, and weak moments that the real metal lacks could hide an instability.", "The values leave out spin–orbit coupling.", "The remaining notes are on the crystal's structure and ground state.", "Without a U, r²SCAN can turn an insulating oxide or halide with moments into a metal.", "The magnetic orders were compared without spin–orbit coupling, which is strong on Ir, and can change which is lowest.", "r²SCAN can give a metal moments that are too large, or that the real one lacks, and can choose the wrong order."], "caution": "Some of these results are doubtful; see the notes after them.", "structure": {"cell": {"a": 5.507, "c": 6.731}, "sites": [["Sr", "1a", 0, 0, 0], ["Ir", "1b", 0, 0, 0.5], ["V", "2d", "1/3", "2/3", 0.2427], ["O", "2d", "1/3", "2/3", 0.9987], ["O", "6i", 0.1602, 0.8398, 0.3194]], "relaxed_in": "r²SCAN", "starting_structure": "a calculated one from the Alexandria database"}, "values": {"conductivity_W_per_m_K": null}, "ground_state": {"method": "r²SCAN", "program": "our DFT code", "energy_above_hull_meV_per_atom": 81, "magnetic_order": "antiferromagnetic", "kind_of_order_is_decided_in_this_method": false}, "notes_on_the_results": {"notes": ["No conductivity was calculated, since the Boltzmann equation needs every phonon to be real.", "The imaginary modes weren't calculated again with more k-points, although too few can make one where the bands are steep.", "There are imaginary modes at 6 of the 6 wavevectors that were calculated. The lowest calculated mode is 84i cm⁻¹ at A. It has 57% of its kinetic energy on O and 40% on Sr. O moves furthest. So in r²SCAN the crystal would distort at 0 K, but that functional can invent such a mode in a magnetic metal. In our test it gave a stable ferromagnet (hcp Co) a mode of about 250i cm⁻¹ in two codes, where PBEsol has a real one at 266 cm⁻¹.", "The remaining notes are on the crystal's structure and ground state.", "The magnetic order is undecided, since the lowest states are too close to rank with confidence.", "A distortion to a lower symmetry strains the crystal by up to 0.2% and shifts atoms by up to 0.02 Å, which is averaged out in the structure that is given.", "The ground state's Fermi level lies about 0.4 eV below a gap of about 1.6 eV, with 2 holes between them for every 24 atoms.", "Spin–orbit coupling takes the ground state's largest spin moment from 0.43 to 0.19 μB."]}, "run_times": {"this_property": ["Our DFT code, r²SCAN single point, 101 runs (spin-polarised): from 84 s (24 atoms, 192 k-points) to 9.8 min (48 atoms, 96 k-points) on 16 vCPUs (Intel Xeon), summing to 7.3 h.", "phonopy, phonon spectrum and thermal properties from given force constants (12 atoms): 2 s on 4 vCPUs (AMD EPYC).", "phonopy, phonon density of states from given force constants (12 atoms): 2 s on 4 vCPUs (AMD EPYC).", "Together these used 117 vCPU-hours."]}}